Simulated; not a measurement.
{"series": "Selective deposition: a molecule's loss from a layer of MeSH [methanethiol] on bare W(110), by each co-reactant", "what_changes": "the co-reactant", "about": "These values are gathered from the members' own records, and the series may have further members that aren't given here. A pair of members is compared in the methods that have both. The methods disagree on it if two put it in opposite orders, each by more than any stated margin, and it's otherwise too close to tell if one is within that margin. Signs are counted likewise. A percentage is null where the mean size is within the margin. Agreement between methods doesn't show that they're right.", "quantities": [{"quantity": "the energy of the fastest reaction's top, from the reactants, in eV", "methods_and_checks": ["Each member is the first loss from one small, full layer, of a molecule from its better-held half (or of the nearest pairs, for a disulfide). A molecule's going back as it came is left out of the losses by heat. Which sorts were searched depends on what lies near those molecules, such as a proton of the face's, so a difference between members may be their packings' doing. A lower path, or another reaction altogether, may exist. Plane-wave PAW DFT on slabs in the DFT code. Learned potentials proposed the structures, r²SCAN+rVV10 converged them, and any other method is a single point on those. Energies have no zero-point terms. The fastest of the searched reactions is taken for each member, by transition-state theory at 250 °C and 10 Pa, so its sort can change along the series. No rate can exceed the gas's collisions with a site. A star marks what is bound to the surface, and an amorphous face is one small patch, whose sites may not be typical. A product can fall back until its by-product leaves, or until a further step uses it up, which is assumed to take a second. An H atom that splits off an arriving molecule on a metal is assumed not to return. This method's transition states missed our check against measurements: r²SCAN+rVV10 put 18 of 19, mostly of small molecules on silicon and metals, lower against the gas than experiments do, and was off by 0.38 eV on average (76% of their mean size, or 3.7 decades in a rate at 250 °C), and rev-vdW-DF2 by 0.30 eV (59%). A second check judged r²SCAN+rVV10's mean errors by pass marks that we fixed beforehand. Its measurements are mostly of small molecules, and its desorptions mostly of weakly bound ones, near 200 K. The 55 free-energy barriers to desorption from metals were 22% off, mostly too high, which passes, but is no better than guessing one value for all (rev-vdW-DF2 was 30% off, mostly too low, and misses). Without Au and Ag r²SCAN+rVV10's error is 32%, which would miss. The 31 on bare oxides and graphite were 18% off, which passes (rev-vdW-DF2 was 29% off, and misses). The 20 prefactors of desorption were 1.5 decades off, mostly too high, which only just passes, but is no better than guessing one value for all. The 16 free-energy barriers to a first reaction on metals were 26% off, mostly too low, which misses (rev-vdW-DF2 was 26% off, mostly too low, and misses). The 14 free-energy barriers to a layer's decomposition on metals were 51% off, mostly too high, which misses, and is no better than guessing one value for all (rev-vdW-DF2 was 50% off, and misses). The worst was four times too high, in a perfect layer that left its fragments no free site, and 3 more layers gave no value. The 10 chances that a precursor reacts at a collision were 4.2 decades off, too high in 8, which misses, and is no better than guessing one value for all (rev-vdW-DF2 was 4.0 decades off, too high in 8, and misses). About half of those references are our estimates from the dose that saturates a face, whereas the calculation is for its best site. The 12 chances that H₂ or CH₄ reacts at a collision with a metal were 1.6 decades off, too high in 12, which passes (rev-vdW-DF2 was 1.0 decades off, too high in 10, and passes). The 43 full layers' densities were 27% off, which misses. On metals the outcome was right for 42 of 43 molecules that react on heating, and 18 of 27 that leave whole, which misses. Another 5 of its slowest cases hadn't ended. No rate was checked for a precursor of Mo, Ru or Hf, on a native oxide, or for any precursor on a layer. These are calculated steps on ideal slabs, and no forecast of whether or where a film grows, even where the methods agree. A rule that we built on such steps called 22 of 50 published cases of selective deposition rightly (44%), where always saying “no selectivity” gets 25."], "members": [{"member": "H₂ [hydrogen]", "note": "CH₃S* + H₂ → MeSH + H*. A stretch of its way has no located saddle, and a higher one may lie there. Its cell is the wider one. The layer is crowded, in that its weakest molecule gains 1.6 eV less than a lone one in r²SCAN+rVV10. Any one molecule's loss can relieve that, so a fast loss may only thin the layer.", "r²SCAN+rVV10": 1.26, "rev-vdW-DF2": 1.27, "optB88-vdW": 1.35}, {"member": "H₂O [water]", "note": "CH₃S* + H₂O → MeSH + OH*. A stretch of its way has no located saddle, and a higher one may lie there. Its cell is the wider one. The layer is crowded, in that its weakest molecule gains 1.6 eV less than a lone one in r²SCAN+rVV10. Any one molecule's loss can relieve that, so a fast loss may only thin the layer. ", "r²SCAN+rVV10": 1.18, "rev-vdW-DF2": 1.27, "optB88-vdW": 1.28}], "agreement": {"margin": 0.03, "all methods": {"on_each_member's_sign": {"agree": 2, "disagree": 0}, "on_each_pair's_order": {"agree": 0, "disagree": 0, "too_close_to_tell": 1}}, "rev-vdW-DF2 against r²SCAN+rVV10": {"on_each_member's_sign": {"agree": 2, "disagree": 0}, "on_each_pair's_order": {"agree": 0, "disagree": 0, "too_close_to_tell": 1}, "mean_difference": 0.05, "mean_absolute_difference_as_percent_of_the_mean_size": 4.1, "mean_absolute_difference_in_changes_between_members_as_percent_of_their_mean_size": 100.0}, "optB88-vdW against r²SCAN+rVV10": {"on_each_member's_sign": {"agree": 2, "disagree": 0}, "on_each_pair's_order": {"agree": 1, "disagree": 0}, "mean_difference": 0.095, "mean_absolute_difference_as_percent_of_the_mean_size": 7.8, "mean_absolute_difference_in_changes_between_members_as_percent_of_their_mean_size": 12.5}}}, {"quantity": "the fastest reaction's barrier from the bound molecule, in eV", "methods_and_checks": ["Each member is the first loss from one small, full layer, of a molecule from its better-held half (or of the nearest pairs, for a disulfide). A molecule's going back as it came is left out of the losses by heat. Which sorts were searched depends on what lies near those molecules, such as a proton of the face's, so a difference between members may be their packings' doing. A lower path, or another reaction altogether, may exist. Plane-wave PAW DFT on slabs in the DFT code. Learned potentials proposed the structures, r²SCAN+rVV10 converged them, and any other method is a single point on those. Energies have no zero-point terms. The fastest of the searched reactions is taken for each member, by transition-state theory at 250 °C and 10 Pa, so its sort can change along the series. No rate can exceed the gas's collisions with a site. A star marks what is bound to the surface, and an amorphous face is one small patch, whose sites may not be typical. A product can fall back until its by-product leaves, or until a further step uses it up, which is assumed to take a second. An H atom that splits off an arriving molecule on a metal is assumed not to return. This method's transition states missed our check against measurements: r²SCAN+rVV10 put 18 of 19, mostly of small molecules on silicon and metals, lower against the gas than experiments do, and was off by 0.38 eV on average (76% of their mean size, or 3.7 decades in a rate at 250 °C), and rev-vdW-DF2 by 0.30 eV (59%). A second check judged r²SCAN+rVV10's mean errors by pass marks that we fixed beforehand. Its measurements are mostly of small molecules, and its desorptions mostly of weakly bound ones, near 200 K. The 55 free-energy barriers to desorption from metals were 22% off, mostly too high, which passes, but is no better than guessing one value for all (rev-vdW-DF2 was 30% off, mostly too low, and misses). Without Au and Ag r²SCAN+rVV10's error is 32%, which would miss. The 31 on bare oxides and graphite were 18% off, which passes (rev-vdW-DF2 was 29% off, and misses). The 20 prefactors of desorption were 1.5 decades off, mostly too high, which only just passes, but is no better than guessing one value for all. The 16 free-energy barriers to a first reaction on metals were 26% off, mostly too low, which misses (rev-vdW-DF2 was 26% off, mostly too low, and misses). The 14 free-energy barriers to a layer's decomposition on metals were 51% off, mostly too high, which misses, and is no better than guessing one value for all (rev-vdW-DF2 was 50% off, and misses). The worst was four times too high, in a perfect layer that left its fragments no free site, and 3 more layers gave no value. The 10 chances that a precursor reacts at a collision were 4.2 decades off, too high in 8, which misses, and is no better than guessing one value for all (rev-vdW-DF2 was 4.0 decades off, too high in 8, and misses). About half of those references are our estimates from the dose that saturates a face, whereas the calculation is for its best site. The 12 chances that H₂ or CH₄ reacts at a collision with a metal were 1.6 decades off, too high in 12, which passes (rev-vdW-DF2 was 1.0 decades off, too high in 10, and passes). The 43 full layers' densities were 27% off, which misses. On metals the outcome was right for 42 of 43 molecules that react on heating, and 18 of 27 that leave whole, which misses. Another 5 of its slowest cases hadn't ended. No rate was checked for a precursor of Mo, Ru or Hf, on a native oxide, or for any precursor on a layer. These are calculated steps on ideal slabs, and no forecast of whether or where a film grows, even where the methods agree. A rule that we built on such steps called 22 of 50 published cases of selective deposition rightly (44%), where always saying “no selectivity” gets 25."], "members": [{"member": "H₂ [hydrogen]", "note": "CH₃S* + H₂ → MeSH + H*. A stretch of its way has no located saddle, and a higher one may lie there. Its cell is the wider one. The layer is crowded, in that its weakest molecule gains 1.6 eV less than a lone one in r²SCAN+rVV10. Any one molecule's loss can relieve that, so a fast loss may only thin the layer.", "r²SCAN+rVV10": 1.32, "rev-vdW-DF2": 1.33, "optB88-vdW": 1.43}, {"member": "H₂O [water]", "note": "CH₃S* + H₂O → MeSH + OH*. A stretch of its way has no located saddle, and a higher one may lie there. Its cell is the wider one. The layer is crowded, in that its weakest molecule gains 1.6 eV less than a lone one in r²SCAN+rVV10. Any one molecule's loss can relieve that, so a fast loss may only thin the layer. ", "r²SCAN+rVV10": 1.52, "rev-vdW-DF2": 1.51, "optB88-vdW": 1.56}], "agreement": {"margin": 0.03, "all methods": {"on_each_member's_sign": {"agree": 2, "disagree": 0}, "on_each_pair's_order": {"agree": 1, "disagree": 0}}, "rev-vdW-DF2 against r²SCAN+rVV10": {"on_each_member's_sign": {"agree": 2, "disagree": 0}, "on_each_pair's_order": {"agree": 1, "disagree": 0}, "mean_difference": 0.0, "mean_absolute_difference_as_percent_of_the_mean_size": 0.7, "mean_absolute_difference_in_changes_between_members_as_percent_of_their_mean_size": 10.0}, "optB88-vdW against r²SCAN+rVV10": {"on_each_member's_sign": {"agree": 2, "disagree": 0}, "on_each_pair's_order": {"agree": 1, "disagree": 0}, "mean_difference": 0.075, "mean_absolute_difference_as_percent_of_the_mean_size": 5.3, "mean_absolute_difference_in_changes_between_members_as_percent_of_their_mean_size": 35.0}}}, {"quantity": "the fastest reaction's effective free-energy barrier G at 250 °C and 10 Pa, in eV, such that its rate for a site is (kT/h) exp(−G/kT)", "methods_and_checks": ["Each member is the first loss from one small, full layer, of a molecule from its better-held half (or of the nearest pairs, for a disulfide). A molecule's going back as it came is left out of the losses by heat. Which sorts were searched depends on what lies near those molecules, such as a proton of the face's, so a difference between members may be their packings' doing. A lower path, or another reaction altogether, may exist. Plane-wave PAW DFT on slabs in the DFT code. Learned potentials proposed the structures, r²SCAN+rVV10 converged them, and any other method is a single point on those. Energies have no zero-point terms. The fastest of the searched reactions is taken for each member, by transition-state theory at 250 °C and 10 Pa, so its sort can change along the series. No rate can exceed the gas's collisions with a site. A star marks what is bound to the surface, and an amorphous face is one small patch, whose sites may not be typical. A product can fall back until its by-product leaves, or until a further step uses it up, which is assumed to take a second. An H atom that splits off an arriving molecule on a metal is assumed not to return. This method's transition states missed our check against measurements: r²SCAN+rVV10 put 18 of 19, mostly of small molecules on silicon and metals, lower against the gas than experiments do, and was off by 0.38 eV on average (76% of their mean size, or 3.7 decades in a rate at 250 °C), and rev-vdW-DF2 by 0.30 eV (59%). A second check judged r²SCAN+rVV10's mean errors by pass marks that we fixed beforehand. Its measurements are mostly of small molecules, and its desorptions mostly of weakly bound ones, near 200 K. The 55 free-energy barriers to desorption from metals were 22% off, mostly too high, which passes, but is no better than guessing one value for all (rev-vdW-DF2 was 30% off, mostly too low, and misses). Without Au and Ag r²SCAN+rVV10's error is 32%, which would miss. The 31 on bare oxides and graphite were 18% off, which passes (rev-vdW-DF2 was 29% off, and misses). The 20 prefactors of desorption were 1.5 decades off, mostly too high, which only just passes, but is no better than guessing one value for all. The 16 free-energy barriers to a first reaction on metals were 26% off, mostly too low, which misses (rev-vdW-DF2 was 26% off, mostly too low, and misses). The 14 free-energy barriers to a layer's decomposition on metals were 51% off, mostly too high, which misses, and is no better than guessing one value for all (rev-vdW-DF2 was 50% off, and misses). The worst was four times too high, in a perfect layer that left its fragments no free site, and 3 more layers gave no value. The 10 chances that a precursor reacts at a collision were 4.2 decades off, too high in 8, which misses, and is no better than guessing one value for all (rev-vdW-DF2 was 4.0 decades off, too high in 8, and misses). About half of those references are our estimates from the dose that saturates a face, whereas the calculation is for its best site. The 12 chances that H₂ or CH₄ reacts at a collision with a metal were 1.6 decades off, too high in 12, which passes (rev-vdW-DF2 was 1.0 decades off, too high in 10, and passes). The 43 full layers' densities were 27% off, which misses. On metals the outcome was right for 42 of 43 molecules that react on heating, and 18 of 27 that leave whole, which misses. Another 5 of its slowest cases hadn't ended. No rate was checked for a precursor of Mo, Ru or Hf, on a native oxide, or for any precursor on a layer. These are calculated steps on ideal slabs, and no forecast of whether or where a film grows, even where the methods agree. A rule that we built on such steps called 22 of 50 published cases of selective deposition rightly (44%), where always saying “no selectivity” gets 25."], "members": [{"member": "H₂ [hydrogen]", "note": "CH₃S* + H₂ → MeSH + H*. A stretch of its way has no located saddle, and a higher one may lie there. In r²SCAN+rVV10 that rate is 10^-9.7 s⁻¹. Its cell is the wider one. The layer is crowded, in that its weakest molecule gains 1.6 eV less than a lone one in r²SCAN+rVV10. Any one molecule's loss can relieve that, so a fast loss may only thin the layer.", "r²SCAN+rVV10": 2.36, "rev-vdW-DF2": 2.37, "optB88-vdW": 2.45}, {"member": "H₂O [water]", "note": "CH₃S* + H₂O → MeSH + OH*. A stretch of its way has no located saddle, and a higher one may lie there. In r²SCAN+rVV10 that rate is 10^-10.4 s⁻¹. Its cell is the wider one. The layer is crowded, in that its weakest molecule gains 1.6 eV less than a lone one in r²SCAN+rVV10. Any one molecule's loss can relieve that, so a fast loss may only thin the layer. ", "r²SCAN+rVV10": 2.43, "rev-vdW-DF2": 2.52, "optB88-vdW": 2.53}], "agreement": {"margin": 0.05, "all methods": {"on_each_member's_sign": {"agree": 2, "disagree": 0}, "on_each_pair's_order": {"agree": 1, "disagree": 0}}, "rev-vdW-DF2 against r²SCAN+rVV10": {"on_each_member's_sign": {"agree": 2, "disagree": 0}, "on_each_pair's_order": {"agree": 1, "disagree": 0}, "mean_difference": 0.05, "mean_absolute_difference_as_percent_of_the_mean_size": 2.1, "mean_absolute_difference_in_changes_between_members_as_percent_of_their_mean_size": 114.3}, "optB88-vdW against r²SCAN+rVV10": {"on_each_member's_sign": {"agree": 2, "disagree": 0}, "on_each_pair's_order": {"agree": 1, "disagree": 0}, "mean_difference": 0.095, "mean_absolute_difference_as_percent_of_the_mean_size": 4.0, "mean_absolute_difference_in_changes_between_members_as_percent_of_their_mean_size": 14.3}}}]}